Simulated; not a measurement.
{"formula": "Hf5C4O", "space_group": "C2/m", "property": "electric field gradients and quadrupole couplings", "method": {"name": "r²SCAN", "program": "dft", "known_error": "In our tests on 74 crystals, 83 quadrupole couplings of various elements lay typically 10% from the measured ones, and within 25% four times in five, though small ones can be far off."}, "notes": ["The gradients are for atoms at rest. Vzz is the tensor's principal value of largest size. A coupling is the size of eQVzz/h, for the isotope's tabulated quadrupole moment Q (Stone, IAEA, INDC(NDS)-0833, 2021). A site's number counts its element's sites in the structure's order.", "Spin–orbit coupling is left out, which can move the gradients at and beside Hf. In our tests it moved some heavy elements' by next to nothing, and Bi's in Bi₂Se₃ by over half."], "structure": {"cell": {"a": 10.836, "b": 3.27, "c": 8.021, "beta": 119.44}, "sites": [["Hf", "2a", 0, 0, 0], ["Hf", "4i", 0.2038, 0, 0.8078], ["Hf", "4i", 0.396, 0, 0.6083], ["C", "4i", 0.2016, 0, 0.3049], ["C", "4i", 0.4002, 0, 0.1036], ["O", "2c", 0, 0, 0.5]], "relaxed_in": "r²SCAN", "starting_structure": "a calculated one from the Alexandria database"}, "values": {"sites": {"Hf1": {"Vzz_1e21_V_per_m2": 2.83, "asymmetry": 0.22, "isotope": "177Hf", "quadrupole_coupling_size_MHz": 231, "highest_NQR_line_MHz": 49.2}, "Hf2": {"Vzz_1e21_V_per_m2": 24.0, "asymmetry": 0.0, "isotope": "177Hf", "quadrupole_coupling_size_MHz": 1952, "highest_NQR_line_MHz": 418}, "Hf3": {"Vzz_1e21_V_per_m2": -26.2, "asymmetry": 0.39, "isotope": "177Hf", "quadrupole_coupling_size_MHz": 2134, "highest_NQR_line_MHz": 450}, "C1": {"Vzz_1e21_V_per_m2": 0.38, "asymmetry": 0.68}, "C2": {"Vzz_1e21_V_per_m2": 0.38, "asymmetry": 0.71}, "O": {"Vzz_1e21_V_per_m2": 0.76, "asymmetry": 0.41, "Vzz_axis": "along b", "isotope": "17O", "quadrupole_coupling_size_MHz": 0.473, "highest_NQR_line_MHz": 0.138}}}, "ground_state": {"method": "r²SCAN", "program": "dft", "energy_above_hull_meV_per_atom": 15, "magnetic_order": "none"}, "notes_on_the_results": {"notes": ["By Löwdin's projections, O's p orbital along the axis of Vzz holds 1.66 electrons, and the two across it 1.66 each on average. These counts move charge from anions to cations, so they compare only between sites with like neighbours, and to about 0.03 electron. In our tests an imbalance of under 0.2 electron followed the gradient poorly.", "At Hf1, Hf2, Hf3, C1 and C2, a coarser mesh of k-points may change the gradient by up to a quarter, or by 0.04 × 10²¹ V/m² where it is small."]}, "run_times": {"this_property": ["r²SCAN single point with electric field gradients, 2 runs (10 atoms): 23 s (1,600 k-points) and 51 s (3,267 k-points) on 16 vCPUs (AMD EPYC).", "r²SCAN single point (10 atoms, 735 k-points): 14 s on 16 vCPUs (AMD EPYC).", "Together these used 23 vCPU-minutes."]}}